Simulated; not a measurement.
{"formula": "HfAuGa", "space_group": "P-6m2", "property": "Bader charges", "method": {"name": "r²SCAN, with Bader's analysis of the density", "program": "our DFT code", "known_error": "In our tests on over 100 crystals, our DFT code's and VASP's mean charges of an element differed by 0.01 e in the median, and by about 0.3 e at most, in perchlorates, where our DFT code's match a calculation with all the electrons."}, "notes": ["Sites are numbered by element in the order of the structure's list, and are given only where an element's atoms differ by 0.05 e or more.", "A Bader charge is not an oxidation state: in a salt it's usually smaller, and in an alloy it also counts how the atoms share the space.", "Our own script averages the atoms' charges, and gives any maximum of the density on a bond between two like atoms of a non-metal or metalloid to those atoms.", "Electrons between the atoms, as in an electride, count as an atom's unless the density has a maximum there.", "The values leave out spin–orbit coupling.", "The remaining notes are on the crystal's structure and ground state.", "A real form can lie above another if it is made at high pressure or temperature. DFT can also misrank two forms, as r²SCAN puts rutile above anatase, and hcp Co above bcc."], "caution": "The crystal's structure or ground state is in some doubt; see the notes after the results.", "structure": {"cell": {"a": 4.324, "c": 6.714}, "sites": [["Hf", "1a", 0, 0, 0], ["Hf", "1b", 0, 0, 0.5], ["Au", "2h", "1/3", "2/3", 0.2115], ["Ga", "2i", "2/3", "1/3", 0.2917]], "relaxed_in": "r²SCAN", "starting_structure": "a calculated one from the Materials Project"}, "values": {"mean_charges_e": {"Hf": 1.7, "Au": -1.52, "Ga": -0.17}, "charges_of_unlike_sites_e": {"Hf1": 1.8, "Hf2": 1.59}, "mean_basin_volumes_Å3": {"Hf": 14.5, "Au": 23.8, "Ga": 16.1}}, "ground_state": {"method": "r²SCAN", "program": "our DFT code", "energy_above_hull_meV_per_atom": 12, "magnetic_order": "none"}, "notes_on_the_results": {"notes": ["The remaining notes are on the crystal's structure and ground state.", "The crystal lies 12 meV per atom above another structure of this formula, one from our own calculations in space group P6_3mc."]}, "run_times": {"this_property": ["Our DFT code, r²SCAN single point with Bader charges (6 atoms, 1,152 k-points): 32 s on 4 vCPUs (AMD EPYC)."]}}